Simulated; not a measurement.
{"formula": "GdB2", "space_group": "P6/mmm", "property": "plasma frequency and Fermi velocity", "method": {"name": "r²SCAN", "program": "The DFT code and BoltzTraP2 26.3.1", "known_error": "In our tests on 28 metals, its plasma frequencies missed the measured ones by 13% in the median and were mostly too high, most of all in the magnets Fe and FeSn, at 1.7 and 2.6 times the measured."}, "notes": ["BoltzTraP2 interpolated the bands from 396 irreducible k-points. The sums over the Fermi surface are at 300 K, without spin–orbit coupling. The plasma frequency is Drude's, unscreened. All electrons are taken to have one mean free path λ, which isn't calculated. Correlations that make electrons heavier are left out.", "These are the figures of the magnetic order that is given, and can change much with that order.", "The remaining notes are on the crystal's structure and ground state.", "The measured crystal that matches it was made under high pressure, and may be only metastable at normal pressure.", "r²SCAN can choose the wrong magnetic order in a metal."], "values": {"plasma_frequency_eV": 5.07, "rms_fermi_velocity_1e5_m_per_s": 5.36, "resistivity_times_mean_free_path_1e-16_ohm_m2": 11.5, "lowest_plasma_frequency_eV": 4.95, "highest_plasma_frequency_eV": 5.13, "resistivity_times_mean_free_path_along_best_axis_1e-16_ohm_m2": 11.5, "resistivity_times_mean_free_path_along_worst_axis_1e-16_ohm_m2": 11.6, "spin_polarisation_of_current_percent": 34}, "structure": {"cell": {"a": 3.296, "c": 3.966}, "sites": [["Gd", "1a", 0, 0, 0], ["B", "2d", "1/3", "2/3", 0.5]], "relaxed_in": "r²SCAN", "starting_structure": "a measured one from the Crystallography Open Database"}, "ground_state": {"method": "r²SCAN", "program": "dft", "energy_above_hull_meV_per_atom": 64, "magnetic_order": "ferromagnetic"}, "notes_on_the_results": {"notes": ["The plasma frequency is 5.13 eV in the ab plane and 4.95 along c, with a root mean square of 5.07.", "The resistivity times λ is 11.5 × 10⁻¹⁶ Ω m² in the ab plane and 11.6 along c, with a harmonic mean of 11.5.", "The mean plasma frequency is 4.15 eV for the majority spin and 2.91 eV for the minority spin, which add in squares. In these sums the two spins have 0.13 and 0.29 states per eV and atom, with root-mean-square velocities of 7.86 and 3.71 × 10⁵ m/s. With one relaxation time, the current's spin polarisation is 34%, in favour of the majority spin."]}, "run_times": {"this_property": ["r²SCAN single point with band energies, 3 runs (3 atoms, 20×20×20 k-mesh, spin-polarised): from 19 s (bands at 168 k-points) to 22 s (bands at 320 k-points) on 4 vCPUs (AMD EPYC), summing to 61 s.", "BoltzTraP2, band interpolation and Boltzmann transport, 2 runs (3 atoms, 6 bands): 6 s (168 irreducible k-points) and 9 s (396 irreducible k-points) on 4 vCPUs (AMD EPYC).", "Together these used 5.1 vCPU-minutes."]}}